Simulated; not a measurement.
{"formula": "Co5Ir3", "space_group": "C2/c", "property": "plasma frequency and Fermi velocity", "method": {"name": "r²SCAN", "program": "The DFT code and BoltzTraP2 26.3.1", "known_error": "In our tests on 28 metals, its plasma frequencies missed the measured ones by 13% in the median and were mostly too high, most of all in the magnets Fe and FeSn, at 1.7 and 2.6 times the measured."}, "notes": ["The sums over the Fermi surface are at 300 K, without spin–orbit coupling. The plasma frequency is Drude's, unscreened. All electrons are taken to have one mean free path λ, which isn't calculated. Correlations that make electrons heavier are left out.", "These are the figures of the magnetic order that is given, and can change much with that order.", "The remaining notes are on the crystal's structure and ground state.", "r²SCAN puts the magnetic metals Cr, Fe and Co too low in energy beside many of their compounds, so one that has been made can seem unstable, most of all where that element is among its competing phases.", "r²SCAN can give a metal moments that are too large, or that the real one lacks, and can choose the wrong order."], "caution": "Some of these results are doubtful; see the notes after them.", "values": {"plasma_frequency_eV": 3.38, "rms_fermi_velocity_1e5_m_per_s": 2.46, "resistivity_times_mean_free_path_1e-16_ohm_m2": 11.5, "lowest_plasma_frequency_eV": 2.97, "highest_plasma_frequency_eV": 3.95, "resistivity_times_mean_free_path_along_best_axis_1e-16_ohm_m2": 8.4, "resistivity_times_mean_free_path_along_worst_axis_1e-16_ohm_m2": 14.6, "spin_polarisation_of_current_percent": -41}, "structure": {"cell": {"a": 9.819, "b": 9.059, "c": 4.908, "beta": 116.07}, "sites": [["Co", "4e", 0, 0.0421, 0.25], ["Co", "8f", 0.1269, 0.29, 0.4979], ["Co", "8f", 0.2471, 0.0426, 0.7382], ["Ir", "4e", 0, 0.5409, 0.25], ["Ir", "8f", 0.1256, 0.2034, 0.0057]], "relaxed_in": "r²SCAN", "starting_structure": "a calculated one from the Alexandria database"}, "ground_state": {"method": "r²SCAN", "program": "dft", "energy_above_hull_meV_per_atom": 34, "magnetic_order": "ferromagnetic"}, "notes_on_the_results": {"notes": ["The plasma frequency is 3.95 eV at 10° from [10−1], 3.13 at 29° from [101] and 2.97 along b, with a root mean square of 3.38.", "The resistivity times λ is 8.40 × 10⁻¹⁶ Ω m² at 13° from [10−1], 13.7 at 27° from [101] and 14.6 along b, with a harmonic mean of 11.5.", "The mean plasma frequency is 1.84 eV for the majority spin and 2.83 eV for the minority spin, which add in squares. In these sums the two spins have 0.34 and 0.55 states per eV and atom, with root-mean-square velocities of 2.16 and 2.63 × 10⁵ m/s. With one relaxation time, the current's spin polarisation is 41%, in favour of the minority spin.", "A check of the slopes at some points suggests that the interpolation makes the plasma frequency about 4% too low."]}, "run_times": {"this_property": ["r²SCAN single point with band energies, 55 runs (16 atoms, 486 k-points, spin-polarised): from 51 s (bands at 234 k-points) to 87 s (bands at 248 k-points) on 16 vCPUs (AMD EPYC), summing to 65 min.", "BoltzTraP2, band interpolation and Boltzmann transport, 4 runs (16 atoms): from 7 s (29 bands, 144 irreducible k-points) to 58 s (30 bands, 2,570 irreducible k-points) on 4 vCPUs (AMD EPYC), summing to 87 s.", "BoltzTraP2, band interpolation and Boltzmann transport (16 atoms, 30 bands, 7,196 irreducible k-points): 3.0 min on 32 vCPUs (AMD EPYC).", "Together these used 19 vCPU-hours."]}}